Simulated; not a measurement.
{"formula": "Ni12Pt3Zn", "space_group": "P4/mmm", "property": "orbital make-up of the electronic states", "method": {"name": "r²SCAN, with Löwdin's projections of the states", "program": "our DFT code", "known_error": "In our tests on 61 crystals, our DFT code and VASP agreed within 0.05 eV on a centre and 1 point on a share nine times in ten, but another choice of orbitals often changes a share by 10 to 60% of itself, and typically moves a centre by 0.1 eV, or by 0.3 for an early metal's d and 0.7 for a metal's p."}, "notes": ["Our DFT code projects the states on free atoms' orbitals, made orthogonal by Löwdin's method, and our own script averages over energy, so counts and shares are approximate.", "A shell's centre is the mean energy of the middle 80% of its filled states, over all its element's atoms, and its marks are the means around their 10% and 90% points. Its count includes its share of the bonds, so a formally empty shell has one too.", "In our tests against measurement (in arXiv:1505.05245 and arXiv:2007.11150), r²SCAN put the d states of Zn and Cd 1.6 to 3.2 eV too high.", "Energies are from the Fermi level, and states are counted down to −12 eV, or −17 for Zn 3d. A shell may have gaps between its marks, so its centre is a mean and needn't be a level. Weight in a distant band can pull a mark far out, and the centre too.", "Densities of states are of both spins, and are converged to about 5%, except beside narrow peaks and in dips. Those at the Fermi level are averaged over about 0.1 eV, so beside a steep edge they take in its tail.", "The rest of the states lies in shells that aren't named, such as most elements' outer s, or in no orbital, as between the atoms. Most metals' empty p shells aren't projected on, so their neighbours' counts and shares take in part of that weight.", "These states are calculated without spin–orbit coupling, which would split Pt 5d.", "The remaining notes are on the crystal's structure and ground state.", "r²SCAN can give a metal moments that are too large, or that the real one lacks, and can choose the wrong order."], "structure": {"cell": {"a": 3.61, "c": 14.312}, "sites": [["Ni", "1a", 0, 0, 0], ["Ni", "1b", 0, 0, 0.5], ["Ni", "2g", 0, 0, 0.2541], ["Ni", "4i", 0, 0.5, 0.1274], ["Ni", "4i", 0, 0.5, 0.38], ["Pt", "1c", 0.5, 0.5, 0], ["Pt", "2h", 0.5, 0.5, 0.2534], ["Zn", "1d", 0.5, 0.5, 0.5]], "relaxed_in": "r²SCAN", "starting_structure": "a calculated one from the Alexandria database"}, "values": {"filled_shells": {"Ni 3d": {"electrons_per_atom": 8.8, "centre_eV": -2.14, "lower_mark_eV": -4.3, "upper_mark_eV": -0.7}, "Pt 5d": {"electrons_per_atom": 9.1, "centre_eV": -4.04, "lower_mark_eV": -5.9, "upper_mark_eV": -1.1}, "Zn 3d": {"electrons_per_atom": 10.0, "centre_eV": -7.37, "lower_mark_eV": -7.6, "upper_mark_eV": -6.6}}, "states_at_the_fermi_level_per_eV_per_atom": 1.02, "mean_states_per_eV_per_atom_in_ranges_from_the_fermi_level": {"−1.5 to 0 eV": 1.73, "−0.3 to 0 eV": 0.91, "0 to 0.3 eV": 1.17, "0 to 1.5 eV": 0.61}, "shares_at_the_fermi_level_percent": {"Ni 3d": 82, "Pt 5d": 9, "the rest": 8}, "states_at_the_fermi_level_per_eV_per_atom_of_its_element": {"Ni 3d": 1.12, "Pt 5d": 0.51, "Zn 3d": 0.011}}, "ground_state": {"method": "r²SCAN", "program": "our DFT code", "energy_above_hull_meV_per_atom": 30, "magnetic_order": "ferromagnetic"}, "notes_on_the_results": {"notes": ["Within 1.5 eV of the Fermi level the density of states, per eV and atom and averaged over about 0.1 eV, is highest (2.61) at −1.30 eV. Within 1.5 eV of the Fermi level it is lowest (0.28) at the upper end of that range."]}, "run_times": {"this_property": ["Our DFT code, r²SCAN single point with density of states (16 atoms, 300 k-points, 1,620-point k-mesh for the density of states, spin-polarised): 74 s on 16 vCPUs (AMD EPYC)."]}}